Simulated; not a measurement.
{"formula": "MgBeO2", "space_group": "Pna2_1", "property": "point defect", "of": {"defect": "interstitial Be"}, "method": {"name": "HSE06 supercell at one k-point, with the atoms held where r²SCAN left them after a search in PBEsol, and corrected for its size", "program": "VASP 6.6.1, with our DFT code for the band gap and the permittivities, and pydefect 0.10.1 for the correction"}, "notes": ["Charges from +2 to 0 were calculated, in a supercell of 128 atoms whose images lie 11.1 Å apart. There, at one mean-value k-point, away from Γ, VASP relaxed seven defect structures with PBEsol, and then, with r²SCAN, the best at each charge that the defect held. A relaxation stops, often at its first step in the second functional, once it is predicted to gain under 4 meV more in the first or 8 meV in the second, and that gain is counted. One that runs out of steps may have up to 50 meV left. The size correction (after Kumagai and Oba) uses a static permittivity of 6.5 to 7.8 by axis.", "Each charge's spin was chosen at a k-point that splits degenerate levels, and in PBEsol unless another came close there, so a higher one may be the true one. Only its likeliest places were calculated, so a lower one may have been missed. Only the nearest neighbours are listed, so longer bonds may be left out.", "The remaining notes are on the crystal's structure and ground state.", "The gap in r²SCAN is typically 20 to 30% too narrow, by our tests."], "caution": "Some of these results are doubtful; see the notes after them.", "structure": {"cell": {"a": 5.135, "b": 6.017, "c": 4.679}, "sites": [["Mg", "4a", 0.099, 0.1213, 0], ["Be", "4a", 0.0703, 0.6247, 0.0152], ["O", "4a", 0.0468, 0.5982, 0.3634], ["O", "4a", 0.1083, 0.1504, 0.4261]], "relaxed_in": "r²SCAN", "starting_structure": "a calculated one from the Alexandria database"}, "values": {"host_band_gap_eV": 6.55, "stable_charges": [2, 1, 0], "further_charges_may_be_stable": true, "transition_levels": [{"charges": "+2/+1", "above_valence_band_eV": 5.39, "below_conduction_band_eV": 1.16}, {"charges": "+1/0", "above_valence_band_eV": 5.52, "below_conduction_band_eV": 1.04}]}, "ground_state": {"method": "r²SCAN", "program": "our DFT code", "energy_above_hull_meV_per_atom": 103, "magnetic_order": "none"}, "notes_on_the_results": {"notes": ["VASP then ran HSE06 on three of the defect's structures and on the perfect cell, with the atoms held. Those are the states that were stable in r²SCAN or might become so, and the hybrid hasn't tested any other charge. The valence-band top is the perfect cell's highest level, moved by r²SCAN's step from its k-point to the true top, and the gap of 6.6 eV is HSE06's by our DFT code.", "As the Fermi level rises through the gap, the defect's charge goes from +2 to +1, then 0. (+2/+1) lies 5.39 eV above the valence-band top and 1.16 eV below the conduction-band bottom. (+1/0) lies 5.52 eV above the valence-band top and 1.04 eV below the conduction-band bottom. No negative state was found to be stable in the gap.", "Counting from the valence-band top, the study from r²SCAN's energies, in the same gap, has (+2/+1) at 5.41 eV; (+1/0) at 5.65 eV.", "At a charge of +2, it has 3 O at 1.52 to 1.55 Å. At a charge of +1, with one unpaired electron and 47% of the atoms' spin on one Be, it has 3 O at 1.57 to 1.65 Å. At a charge of 0, it has 2 O at 1.50 to 1.65 Å.", "No run was made at a negative charge, since the search stops where PBEsol shows no level of the defect's own for more electrons, so such a state isn't ruled out.", "The charge +1 is stable by only 0.06 eV, which is within this method's error, so it may not be stable at all. HSE06 often makes so wide a gap too narrow, by a few tenths of an eV or, in the widest, by over 2 eV, so levels may lie further from one edge or both than is given, and one just inside the true gap may be missed."], "on_the_method": {"known_error": "This sort of defect wasn't checked systematically, but donors' levels deeper than 0.1 eV were 0.3 eV from measured ones on average, and anion vacancies' 0.5 eV."}}, "run_times": {"this_property": ["Our DFT code, r²SCAN single point (16 atoms, 72 k-points): 13 s on 4 vCPUs (Intel Xeon).", "Our DFT code, HSE06 single point with band energies (16 atoms, 36 k-points, bands at 1 k-point): 20 s on 16 vCPUs (Intel Xeon).", "Our DFT code, r²SCAN single point with band energies (16 atoms, 180 k-points, bands at 4 k-points): 17 s on 4 vCPUs (Intel Xeon).", "Our DFT code, r²SCAN DFPT Γ-point phonons, permittivity and Born charges with their ground state (16 atoms, 72 k-points, further k-points of its own for the field's response): 23 s on 16 vCPUs (AMD EPYC).", "pydefect, finite-size charge corrections, 9 runs: 2 to 3 s each on 4 vCPUs, summing to 21 s.", "Its runs, timed or not, include those on the perfect crystal, and the semilocal search for the defect's structures."]}}